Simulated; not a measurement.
{"formula": "TlCeIn2Cl6", "space_group": "R3", "property": "magnetic ordering temperature, exchange couplings and magnons", "method": {"name": "r²SCAN+U (U = 1 eV on Ce) fit to collinear orders' energies, with a classical Monte Carlo", "program": "The DFT code and UppASD 6.0.2", "known_error": "Our tests had too few crystals with such spins to give its error."}, "notes": ["These values belong to the calculated collinear order, which may well not be the real one, and another order would have others.", "The couplings are from the energies of collinear orders, with the relaxed crystal held. 10 runs were made, in cells of up to 40 atoms. The k-meshes have 12 to 18 points.", "The remaining notes are on the crystal's structure and ground state.", "In our tests on UO₂, CeO₂ and CeF₃, the gap in r²SCAN+U was about 1 to 3 eV too narrow (against the measured gaps in Chen and Kaltsoyannis, J. Phys. Chem. C 126, 11426, 2022; Lukens et al., Chemical Science, 2023; and Itoh et al., Journal of Luminescence, 2009).", "r²SCAN+U can choose the wrong magnetic order, or give one to a crystal that really has none."], "caution": "Some of these results are doubtful; see the notes after them.", "structure": {"cell": {"a": 8.046, "c": 18.245}, "sites": [["Tl", "3a", 0, 0, 0], ["Ce", "3a", 0, 0, 0.4806], ["In", "3a", 0, 0, 0.2572], ["In", "3a", 0, 0, 0.771], ["Cl", "9b", 0, 0.4073, 0.218], ["Cl", "9b", 0.0754, 0.6663, 0.0447]], "relaxed_in": "r²SCAN+U (U = 1 eV on Ce)", "starting_structure": "a calculated one from the Alexandria database"}, "values": {"curie_temperature_K": null}, "ground_state": {"method": "r²SCAN+U", "program": "dft", "energy_above_hull_meV_per_atom": 54, "magnetic_order": "ferromagnetic", "kind_of_order_is_decided_in_this_method": false}, "notes_on_the_results": {"notes": ["The fit is too poor for any of the figures below to be given as a value. Such a misfit comes from couplings of more than two spins, from orbitals that are filled differently in different orders, or from longer couplings than could be fitted.", "They are fitted to E = −Σ J e·e over pairs of unit vectors, so a positive J favours parallel spins. There are 2 couplings, out to 8.0 Å, which take in those of longer bonds. Of the couplings, 1 is too small to tell from none, and taken as none. The fit misses the energies by 0.00 meV per spin, where those energies span 0.00 meV per spin. The spins are Ce 1.0 μB, by the orders' net moments. Spin–orbit coupling is left out, and the functional describes the f moments of Ce badly, so what follows may be far from the truth.", "No coupling reaches 0.01 meV, so its spins are as good as free, and there are no values.", "The remaining notes are on the crystal's structure and ground state.", "The crystal's relaxation moved far from the starting structure.", "The magnetic order is undecided, since the lowest states are too close to rank with confidence. The spins lie 7.7 Å or more apart and hardly couple, so they would be paramagnetic at all but the lowest temperatures."]}, "run_times": {"this_property": ["r²SCAN+U single point, 8 runs (spin-polarised): from 54 s (20 atoms, 18 k-points) to 6.1 min (40 atoms, 12 k-points) on 16 vCPUs (Intel Xeon), summing to 19 min.", "r²SCAN+U single point, 2 runs (20 atoms, 16 k-points, spin-polarised): 50 to 73 s each on 4 vCPUs (Intel Xeon).", "Together these used 5.3 vCPU-hours."]}}